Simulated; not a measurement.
{"formula": "Y2Fe15Al2", "space_group": "R-3m", "property": "electric field gradients and quadrupole couplings", "method": {"name": "r²SCAN", "program": "dft", "known_error": "In our tests on 74 crystals, none a known magnet or with a U, 83 quadrupole couplings lay typically 10% from the measured ones, but small ones can be far off, and in four salts with nearly degenerate d orbitals Fe's Mössbauer splittings were mostly 1.6 to 3 times too large."}, "notes": ["The gradients are for atoms at rest. Vzz is the tensor's principal value of largest size. A coupling is the size of eQVzz/h, for the isotope's tabulated quadrupole moment Q (Stone, IAEA, INDC(NDS)-0833, 2021). A site's number counts its element's sites in the structure's order.", "At Y, Fe1, Fe2 and Fe3, a coarser mesh of k-points may change the gradient by up to a quarter, or by 0.04 × 10²¹ V/m² where it is small.", "The gradients are those of the magnetic state, whose order, uneven filling of the orbitals or slight distortion can give a site a gradient or an asymmetry that the structure's symmetry forbids. Where it makes a site's atoms differ, the largest is given. An NQR line leaves out the hyperfine field of that order, which would split it.", "The remaining notes are on the crystal's structure and ground state.", "r²SCAN puts the magnetic metals Cr, Fe and Co too low in energy beside many of their compounds, so one that has been made can seem unstable, most of all where that element is among its competing phases.", "r²SCAN can give a metal moments that are too large, or that the real one lacks, and can choose the wrong order."], "structure": {"cell": {"a": 8.589, "c": 12.495}, "sites": [["Y", "6c", 0, 0, 0.3474], ["Fe", "9d", 0.5, 0, 0.5], ["Fe", "18f", 0.2955, 0, 0], ["Fe", "18h", 0.1667, 0.8333, 0.4902], ["Al", "6c", 0, 0, 0.1035]], "relaxed_in": "r²SCAN", "starting_structure": "a calculated one from the Alexandria database"}, "values": {"sites": {"Y": {"Vzz_1e21_V_per_m2": 4.38, "asymmetry": 0.0}, "Fe1": {"Vzz_1e21_V_per_m2": 5.67, "asymmetry": 0.45}, "Fe2": {"Vzz_1e21_V_per_m2": 7.55, "asymmetry": 0.48}, "Fe3": {"Vzz_1e21_V_per_m2": -6.86, "asymmetry": 0.17}, "Al": {"Vzz_1e21_V_per_m2": 0.76, "asymmetry": 0.0, "Vzz_axis": "along c (towards a neighbouring Al)", "isotope": "27Al", "quadrupole_coupling_size_MHz": 2.7, "highest_NQR_line_MHz": 0.809}}}, "ground_state": {"method": "r²SCAN", "program": "dft", "energy_above_hull_meV_per_atom": 60, "magnetic_order": "ferromagnetic"}, "notes_on_the_results": {"notes": ["By Löwdin's projections, Al's p orbital along the axis of Vzz holds 0.87 electrons, and the two across it 0.93 each on average. These counts move charge from anions to cations, so they compare only between sites with like neighbours, and to about 0.03 electron. In our tests an imbalance of under 0.2 electron followed the gradient poorly."]}, "run_times": {"this_property": ["r²SCAN single point with electric field gradients, 2 runs (19 atoms, spin-polarised): 50 s (400 k-points) and 80 s (864 k-points) on 16 vCPUs (AMD EPYC).", "r²SCAN single point (19 atoms, 400 k-points, spin-polarised): 51 s on 16 vCPUs (AMD EPYC).", "Together these used 48 vCPU-minutes."]}}